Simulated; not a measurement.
{"formula": "HgCd7Te8", "space_group": "F-43m", "property": "pair of antisites", "of": {"defect": "Cd and Hg on each other's sites", "charge": 0}, "method": {"name": "r²SCAN+rVV10 supercell, relaxed in a fixed cell", "program": "dft", "known_error": "It wasn't checked against measurement; in seven tests a larger cell changed it by up to 0.34 eV, and may change it by more where the two atoms aren't neighbours or leave their sites."}, "notes": ["Two nearby atoms of unlike elements, from among Cd, Hg and Te, were exchanged in a supercell of 64 atoms that repeats every 13.0 Å, and all atoms were relaxed in the fixed cell.", "Only the neutral defect was calculated, though in a crystal with a gap a charged one may cost less.", "An element's sites are numbered in the order in which the structure lists them.", "The values leave out spin–orbit coupling.", "The remaining notes are on the crystal's structure and ground state.", "Without spin–orbit coupling, a narrow gap in r²SCAN+rVV10 of a compound of Sb, Te, Hg or Tl can be too wide as well as too narrow.", "With spin–orbit coupling a gap in r²SCAN+rVV10 is usually too narrow, so it needn't be nearer the real one than the gap without."], "caution": "The crystal's structure or ground state is in some doubt; see the notes after the results.", "structure": {"cell": {"a": 13.037}, "sites": [["Hg", "4a", 0, 0, 0], ["Cd", "4b", 0.5, 0.5, 0.5], ["Cd", "24g", 0.0003, 0.25, 0.25], ["Te", "16e", 0.375, 0.375, 0.375], ["Te", "16e", 0.8747, 0.8747, 0.8747]], "relaxed_in": "r²SCAN+rVV10", "starting_structure": "an ordered model of a disordered alloy, made by putting other elements into a structure from the Materials Project or the Crystallography Open Database and relaxing it with the learned potential PET-OMat"}, "values": {"energy_to_exchange_two_nearby_atoms_eV": 0.0}, "ground_state": {"method": "r²SCAN+rVV10", "program": "dft", "energy_above_hull_meV_per_atom": 2, "magnetic_order": "none"}, "notes_on_the_results": {"notes": ["The cheapest pair is Cd2–Hg (4.61 Å), whose exchange takes 0.00 eV.", "The mean distance to the atoms that were nearest to each site goes from 2.82 to 2.83 Å with Hg on Cd2's site (4 Te) and from 2.83 to 2.82 Å with Cd on Hg's site (4 Te).", "The crystal's gap in r²SCAN+rVV10 is 0.86 eV, and the swap leaves no level deep in it, and no free electrons or holes.", "A learned potential (PET-OMat) gave DFT its first guesses, and found no other low minimum by pushing the atoms around this pair, leaving aside any in which it goes back. Also relaxed: Cd1–Hg (6.52 Å), at the same energy. Further pairs were relaxed only with that potential, which puts Hg–Te2 (2.83 Å), Cd2–Te2 (2.82 Å), Cd2–Te1 (2.82 Å) and 3 more higher, though it can misrank them.", "The remaining notes are on the crystal's structure and ground state.", "The ground state's band edges weren't searched for again with spin–orbit coupling, so its gap with that may be too wide."]}, "run_times": {"this_property": ["The learned potential PET-OMat, relaxations of a supercell with an antisite pair (64 atoms, 8 defect positions): 43 s on 16 vCPUs (Intel Xeon).", "r²SCAN+rVV10 relaxation in a fixed cell, 3 runs (64 atoms, 4 k-points): from 33 s to 39 s (both of those: 2 steps) on 16 vCPUs (AMD EPYC), summing to 1.8 min.", "r²SCAN+rVV10 single point, 6 runs (64 atoms): from 48 s (4 k-points, spin-polarised) to 2.4 min (3×3×3 k-mesh) on 16 vCPUs, summing to 8.9 min.", "r²SCAN+rVV10 single point, 2 runs (16 atoms): 14 s (16 k-points) and 35 s (108 k-points) on 4 vCPUs (AMD EPYC).", "Together these used 3.1 vCPU-hours.", "Its runs, timed or not, include those on the perfect crystal."]}}